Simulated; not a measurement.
{"formula": "La2HCl3", "space_group": "C2/m", "property": "Bader charges", "method": {"name": "r²SCAN+rVV10, with Bader's analysis of the density", "program": "our DFT code", "known_error": "In our tests on over 100 crystals, our DFT code's and VASP's mean charges of an element differed by 0.01 e in the median, and by about 0.3 e at most, in perchlorates, where our DFT code's match a calculation with all the electrons."}, "notes": ["Sites are numbered by element in the order of the structure's list, and are given only where an element's atoms differ by 0.05 e or more.", "A Bader charge is not an oxidation state: in a salt it's usually smaller, and in an alloy it also counts how the atoms share the space.", "Our own script averages the atoms' charges, and gives any maximum of the density on a bond between two like atoms of a non-metal or metalloid to those atoms.", "The remaining notes are on the crystal's structure and ground state.", "r²SCAN+rVV10 can choose the wrong magnetic order, or give one to a crystal that really has none."], "caution": "The crystal's structure or ground state is in some doubt; see the notes after the results.", "structure": {"cell": {"a": 16.161, "b": 4.063, "c": 10.501, "beta": 117.3}, "sites": [["La", "4i", 0.1047, 0, 0.4602], ["La", "4i", 0.3617, 0, 0.202], ["H", "4i", 0.065, 0, 0.6556], ["Cl", "4i", 0.1581, 0, 0.0084], ["Cl", "4i", 0.2604, 0, 0.3732], ["Cl", "4i", 0.4499, 0, 0.7598]], "relaxed_in": "r²SCAN+rVV10", "starting_structure": "a calculated one from the Alexandria database"}, "values": {"mean_charges_e": {"La": 1.58, "H": -0.83, "Cl": -0.77}, "charges_of_unlike_sites_e": {"La1": 1.54, "La2": 1.62, "Cl1": -0.76, "Cl2": -0.81, "Cl3": -0.75}, "mean_basin_volumes_Å3": {"La": 24.6, "H": 10.9, "Cl": 30.5}}, "ground_state": {"method": "r²SCAN+rVV10", "program": "our DFT code", "energy_above_hull_meV_per_atom": 45, "magnetic_order": "antiferromagnetic"}, "notes_on_the_results": {"notes": ["The remaining notes are on the crystal's structure and ground state.", "In r²SCAN+rVV10, a gap as narrow as this crystal's is often half the real one, or less."]}, "run_times": {"this_property": ["Our DFT code, r²SCAN+rVV10 single point with Bader charges (12 atoms, 144 k-points, spin-polarised): 2.0 min on 16 vCPUs (Intel Xeon)."]}}